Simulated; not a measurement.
{"formula": "Ba(BrO3)2", "space_group": "C2/c", "property": "Seebeck coefficient against doping and temperature", "of": {"carriers": "electrons"}, "method": {"name": "Boltzmann equation at a constant relaxation time, on HSE06's bands with spin–orbit coupling, as our own script fitted them to its levels and r²SCAN's", "program": "The DFT code and BoltzTraP2 26.3.1", "known_error": "In our only tests with gaps over 1 eV in r²SCAN, on three oxides and TiCoSb, whose gaps reach 2.2 eV, it fell short of all 14 measured coefficients, typically by a third."}, "notes": ["BoltzTraP2 interpolated the bands from 164 k-points that symmetry leaves distinct, and misses further points near the edges by about 1 meV.", "Each mass is that of one parabolic band with as many electrons and the same conductivity or Seebeck coefficient.", "While one sign of carrier conducts, the coefficient depends on how the relaxation time changes with energy, and not on its length. The second set of values has scattering in proportion to the density of states, which in doped crystals missed measurements by more, nearly always falling short, and sometimes had the wrong sign.", "The highest power factor is sought among the dopings of 10¹⁷ to 10²¹ per cm³ that give the coefficient the carriers' own sign, and leave the Fermi level within 0.5 eV of the gap.", "Doping only moves the Fermi level in the static crystal's bands, which is crude at 10²¹ per cm³. Phonon drag and polarons are left out, and whether the crystal can be so doped or so heated isn't calculated.", "The remaining notes are on the crystal's structure and ground state.", "The gap in r²SCAN is typically 20 to 30% too narrow, by our tests."], "caution": "Some of these results are doubtful; see the notes after them.", "values": {"net_doping_per_cm3": [1e+18, 1e+19, 1e+20, 1e+21], "seebeck_coefficient_microvolt_per_K": {"300 K": [-657, -458, -261, -77], "600 K": [-716, -518, -319, -124], "900 K": [-748, -549, -351, -153]}, "seebeck_coefficient_with_scattering_by_density_of_states_microvolt_per_K": {"300 K": [-641, -443, -246, -75], "600 K": [-710, -512, -314, -124], "900 K": [-740, -541, -343, -143]}, "seebeck_coefficient_by_axis_microvolt_per_K": {"best conducting": {"300 K": [-663, -465, -267, -86], "600 K": [-725, -527, -329, -132], "900 K": [-755, -556, -358, -158]}, "second": {"300 K": [-641, -442, -243, -48], "600 K": [-687, -489, -290, -90], "900 K": [-720, -521, -323, -127]}, "third": {"300 K": [-656, -458, -260, -63], "600 K": [-706, -508, -309, -110], "900 K": [-750, -552, -354, -167]}}, "conductivity_over_relaxation_time_1e18_per_ohm_m_s": {"300 K": [0.019, 0.19, 1.8, 16], "600 K": [0.017, 0.17, 1.7, 15], "900 K": [0.015, 0.15, 1.5, 14]}, "conductivity_over_relaxation_time_by_axis_1e18_per_ohm_m_s": {"best conducting": {"300 K": [0.039, 0.39, 3.9, 37], "600 K": [0.037, 0.37, 3.7, 36], "900 K": [0.035, 0.35, 3.5, 33]}, "second": {"300 K": [0.016, 0.15, 1.5, 11], "600 K": [0.012, 0.12, 1.1, 8.5], "900 K": [0.0091, 0.09, 0.89, 7.1]}, "third": {"300 K": [0.0013, 0.013, 0.13, 1.1], "600 K": [0.0011, 0.011, 0.11, 0.96], "900 K": [0.001, 0.01, 0.099, 0.88]}}, "fermi_level_above_the_conduction_band_bottom_eV": {"300 K": [-0.14, -0.08, -0.02, 0.08], "600 K": [-0.33, -0.21, -0.09, 0.07], "900 K": [-0.53, -0.35, -0.17, 0.05]}, "conductivity_mass_in_electron_masses": {"300 K": [1.5, 1.5, 1.5, 1.7], "600 K": [1.7, 1.7, 1.7, 1.9], "900 K": [1.9, 1.9, 1.9, 2.0]}, "seebeck_mass_in_electron_masses": {"300 K": [3.5, 3.5, 3.4, 2.7], "600 K": [2.8, 2.8, 2.8, 2.4], "900 K": [2.4, 2.4, 2.4, 2.1]}, "highest_power_factor_over_relaxation_time_1e10_W_per_m_K2_s": {"300 K": 15, "600 K": 26, "900 K": 33}, "doping_at_that_power_factor_per_cm3": {"300 K": 3e+20, "600 K": 5e+20, "900 K": 7e+20}, "seebeck_coefficient_at_that_power_factor_microvolt_per_K": {"300 K": -170, "600 K": -178, "900 K": -182}, "gap_of_these_bands_eV": 5.98}, "structure": {"cell": {"a": 12.352, "b": 7.994, "c": 8.582, "beta": 129.47}, "sites": [["Ba", "4e", 0, 0.1473, 0.25], ["Br", "8f", 0.1908, 0.4864, 0.6863], ["O", "8f", 0.0975, 0.3397, 0.087], ["O", "8f", 0.1435, 0.052, 0.6505], ["O", "8f", 0.1894, 0.4055, 0.5059]], "relaxed_in": "r²SCAN", "starting_structure": "a measured one from the Crystallography Open Database"}, "ground_state": {"method": "r²SCAN", "program": "dft", "energy_above_hull_meV_per_atom": 119, "magnetic_order": "none"}, "notes_on_the_results": {"notes": ["The bands are r²SCAN's, corrected by a fit to HSE06's own levels at 37 k-points. Near the edges the fit misses a point that is left out of it by about 6 meV, on average.", "The bands have a gap of 5.98 eV, against a gap of 4.87 eV in r²SCAN with spin–orbit coupling.", "Within 0.3 eV of their bottom, the conduction bands have minima at the zone-boundary point k = (0.5, 0.5, 0) (one valley) and at the zone-boundary point k = (1, 0, 0) (one valley, 0.29 eV higher). Here k is in the reciprocal axes of the conventional cell. Valleys with a barrier of under 15 meV between them count as one.", "The values without an axis are for grains of all orientations side by side. In so low a symmetry the axes are the conductivity's principal ones, which are found anew at each doping and temperature. It can conduct under 5% as well along the third as it does at best, so the coefficient there is of little use."]}, "run_times": {"this_property": ["r²SCAN+SOC single point with band energies, 5 runs (18 atoms, 3×3×3 k-mesh): from 8 s (bands at 7 k-points) to 54 s (bands at 77 k-points) on 16 vCPUs, summing to 2.6 min.", "Gaussian-process model of a hybrid's correction to the bands, 3 runs: 1 to 3 s each on 4 vCPUs (AMD EPYC), summing to 6 s.", "HSE06+SOC single point with band energies, 2 runs (18 atoms, 16 k-points, light settings): 2.3 min (bands at 12 k-points) and 2.9 min (bands at 18 k-points) on 16 vCPUs (Intel Xeon).", "BoltzTraP2, band interpolation and Boltzmann transport (18 atoms, 21 bands, 164 irreducible k-points): 8 s on 4 vCPUs (AMD EPYC).", "BoltzTraP2, band interpolation and search for valleys (18 atoms, 21 bands, 164 irreducible k-points): 3 s on 4 vCPUs (AMD EPYC).", "Together these used 2.1 vCPU-hours."]}}